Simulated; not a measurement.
{"formula": "CuAu2Zn6", "space_group": "C2/m", "property": "electric field gradients and quadrupole couplings", "method": {"name": "r²SCAN", "program": "dft", "known_error": "These runs use's own PAW data, which differ from the ground state's."}, "notes": ["The gradients are for atoms at rest. Vzz is the tensor's principal value of largest size. A coupling is the size of eQVzz/h, for the isotope's tabulated quadrupole moment Q (Stone, IAEA, INDC(NDS)-0833, 2021). A site's number counts its element's sites in the structure's order.", "Spin–orbit coupling is left out, which can move the gradients at and beside Au. In our tests it moved some heavy elements' by next to nothing, and Bi's in Bi₂Se₃ by over half."], "caution": "Some of these results are doubtful; see the notes after them.", "structure": {"cell": {"a": 8.573, "b": 3.837, "c": 8.238, "beta": 107.21}, "sites": [["Cu", "2a", 0, 0, 0], ["Au", "4i", 0.3262, 0, 0.7766], ["Zn", "4i", 0.0029, 0, 0.331], ["Zn", "4i", 0.338, 0, 0.1049], ["Zn", "4i", 0.339, 0, 0.4468]], "relaxed_in": "r²SCAN", "starting_structure": "a calculated one from the Alexandria database"}, "values": {"sites": {"Cu": {"Vzz_1e21_V_per_m2": 2.4, "asymmetry": 0.29, "isotope": "63Cu", "quadrupole_coupling_size_MHz": 12.7, "highest_NQR_line_MHz": 6.46}, "Au": {"Vzz_1e21_V_per_m2": 3.31, "asymmetry": 0.28, "Vzz_axis": "along b", "isotope": "197Au", "quadrupole_coupling_size_MHz": 43.8, "highest_NQR_line_MHz": 22.2}, "Zn1": {"Vzz_1e21_V_per_m2": -1.36, "asymmetry": 0.16, "isotope": "67Zn", "quadrupole_coupling_size_MHz": 4.02, "highest_NQR_line_MHz": 1.2}, "Zn2": {"Vzz_1e21_V_per_m2": -0.98, "asymmetry": 0.73, "isotope": "67Zn", "quadrupole_coupling_size_MHz": 2.88, "highest_NQR_line_MHz": 0.797}, "Zn3": {"Vzz_1e21_V_per_m2": 1.38, "asymmetry": 0.98, "isotope": "67Zn", "quadrupole_coupling_size_MHz": 4.06, "highest_NQR_line_MHz": 1.08}}}, "ground_state": {"method": "r²SCAN", "program": "dft", "energy_above_hull_meV_per_atom": 39, "magnetic_order": "none"}, "notes_on_the_results": {"notes": ["At Au, a coarser mesh of k-points changes the gradient by 11%.", "By Löwdin's projections in the DFT code, Au's d orbitals hold 9.75 electrons, and dxy + dx²−y² − (dxz + dyz)/2 − dz² is 0.00, with z along the axis of Vzz. These counts move charge from anions to cations, so they compare only between sites with like neighbours, and to about 0.03 electron. A positive imbalance makes Vzz more positive, but uneven p orbitals, which aren't counted, often outweigh it.", "The gradient at Au is less sure than the known error says. Those of linear gold(I) were 11 to 38% too small, and those of square-planar gold(III) up to 1.9 mm/s off, most of all where the measured one is near zero.", "At Cu, Zn1, Zn2 and Zn3, a coarser mesh of k-points may change the gradient by up to a quarter, or by 0.04 × 10²¹ V/m² where it is small.", "Where the asymmetry is near 1, Vzz's sign and axis say little."]}, "run_times": {"this_property": ["r²SCAN single point with electric field gradients (9 atoms, 3,456 k-points): 71 s on 16 vCPUs (Intel Xeon).", "r²SCAN single point with electric field gradients on a coarser k-mesh as a check (9 atoms, 1,600 k-points): 62 s on 4 vCPUs (Intel Xeon).", "r²SCAN single point (9 atoms, 675 k-points): 20 s on 16 vCPUs (AMD EPYC).", "Together these used 28 vCPU-minutes."]}}